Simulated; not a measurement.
{"formula": "BaIrSi", "space_group": "P4/nmm", "property": "magnetic moments under pressure", "method": {"name": "r²SCAN+rVV10, from cells of slightly less and more volume with the shape and atoms relaxed, at 0 K", "program": "dft", "known_error": "In our tests of r²SCAN on three strongly magnetic metals, the net moment's fall with pressure was within 12% of the measured one in two of them, but three times too small in YFe₂, and in 29 crystals whose d ln m/d ln V was 1 or more, another meta-GGA found no magnetic order in half, and typically differed by a factor of two in the rest."}, "notes": ["Its molecules, chains or layers are only weakly bound to one another, so the modulus, and any slope per GPa, is rough.", "The values leave out spin–orbit coupling."], "caution": "The crystal's structure or ground state is in some doubt; see the notes after the results.", "values": {"log_moment_slope_with_log_volume": -2.46, "hydrostatic_bulk_modulus_GPa": 26.1}, "structure": {"origin_choice": 2, "cell": {"a": 4.111, "c": 9.796}, "sites": [["Ba", "2c", 0.25, 0.25, 0.2937], ["Ir", "2a", 0.75, 0.25, 0], ["Si", "2c", 0.25, 0.25, 0.8767]], "relaxed_in": "r²SCAN+rVV10", "starting_structure": "a calculated one from the Open Quantum Materials Database"}, "ground_state": {"method": "r²SCAN+rVV10", "program": "dft", "energy_above_hull_meV_per_atom": 0, "magnetic_order": "ferromagnetic", "kind_of_order_is_decided_in_this_method": false}, "notes_on_the_results": {"notes": ["With 2% less and more volume (steps of 0.02 in ln V), and the shape and atoms relaxed, in the same magnetic order, the pressure changes by +0.55 and −0.50 GPa, which is a bulk modulus of 26.1 GPa. Each 1% of volume changes a by 0.08% and c by 0.84%.", "The integral of the spin density's size, which is 0.12 μB per atom, changes by +4.75% when squeezed and by −5.10% when stretched, so d ln m/d ln V is −2.46. The net moment changes by +0.017 and −0.018 μB per formula unit.", "The remaining notes are on the crystal's structure and ground state.", "The magnetic order is undecided, since a rougher run with opposed spins, which are slight within the atomic spheres, ended near or below parallel spins and wasn't followed up. DFT often gives a metal weak moments that the real one lacks, so this one's may not be real.", "The moments vanish in a run with spin–orbit coupling, so the magnetic order that is given may exist only without it."]}, "run_times": {"this_property": ["r²SCAN+rVV10 relaxation in a fixed cell, 5 runs (6 atoms, 576 k-points, spin-polarised): from 9 s (3 steps) to 22 s (4 steps) on 16 vCPUs, summing to 78 s."]}}